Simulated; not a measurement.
{"formula": "TiV(PO4)2", "space_group": "P1", "property": "Bader charges", "method": {"name": "r²SCAN+U (U = 1.4 eV on Ti and 1 eV on V), with Bader's analysis of the density", "program": "our DFT code", "known_error": "In our tests on over 100 crystals, our DFT code's and VASP's mean charges of an element differed by 0.01 e in the median, and by about 0.3 e at most, in perchlorates, where our DFT code's match a calculation with all the electrons."}, "notes": ["Sites are numbered by element in the order of the structure's list, and are given only where an element's atoms differ by 0.05 e or more.", "A Bader charge is not an oxidation state: in a salt it's usually smaller, and in an alloy it also counts how the atoms share the space.", "Our own script averages the atoms' charges, and gives any maximum of the density on a bond between two like atoms of a non-metal or metalloid to those atoms.", "The remaining notes are on the crystal's structure and ground state.", "In our tests on oxides, the gap in r²SCAN with a U missed measured ones by 0.5 eV on average, and was about as often too wide as too narrow.", "r²SCAN+U can choose the wrong magnetic order, or give one to a crystal that really has none.", "With a U, an order of the d orbitals can distort a crystal far more than it really does."], "caution": "The crystal's structure or ground state is in some doubt; see the notes after the results.", "values": {"mean_charges_e": {"Ti": 2.37, "V": 1.78, "P": 3.91, "O": -1.5}, "charges_of_unlike_sites_e": {"Ti1": 2.47, "Ti2": 2.18, "Ti3": 2.47, "V1": 1.62, "V2": 2.08, "V3": 1.64, "O1": -1.44, "O2": -1.53, "O3": -1.5, "O4": -1.52, "O5": -1.44, "O6": -1.52, "O7": -1.53, "O8": -1.52, "O9": -1.52, "O10": -1.51, "O11": -1.53, "O12": -1.44, "O13": -1.5, "O14": -1.5, "O15": -1.52, "O16": -1.44, "O17": -1.5, "O18": -1.5, "O19": -1.5, "O20": -1.44, "O21": -1.44, "O22": -1.51, "O23": -1.5, "O24": -1.52}, "mean_basin_volumes_Å3": {"Ti": 7.2, "V": 10.5, "P": 2.8, "O": 15.2}}, "structure": {"cell": {"a": 8.48, "b": 8.491, "c": 8.504, "alpha": 60.74, "beta": 60.89, "gamma": 60.86}, "sites": [["Ti", "1a", 0, 0, 0], ["Ti", "1a", 0.2125, 0.2138, 0.2124], ["Ti", "1a", 0.7085, 0.7093, 0.7087], ["V", "1a", 0.3535, 0.3537, 0.3524], ["V", "1a", 0.4955, 0.4934, 0.4932], ["V", "1a", 0.8545, 0.8544, 0.8542], ["P", "1a", 0.1049, 0.8109, 0.4009], ["P", "1a", 0.3084, 0.6076, 0.8925], ["P", "1a", 0.4011, 0.1051, 0.8105], ["P", "1a", 0.6066, 0.8928, 0.3087], ["P", "1a", 0.8102, 0.401, 0.1034], ["P", "1a", 0.8927, 0.3095, 0.6066], ["O", "1a", 0.0343, 0.8645, 0.2394], ["O", "1a", 0.0871, 0.303, 0.4482], ["O", "1a", 0.1121, 0.7696, 0.9168], ["O", "1a", 0.1683, 0.9654, 0.3676], ["O", "1a", 0.2397, 0.0351, 0.8624], ["O", "1a", 0.2632, 0.616, 0.4068], ["O", "1a", 0.3018, 0.4489, 0.0876], ["O", "1a", 0.3422, 0.5482, 0.7364], ["O", "1a", 0.3682, 0.1678, 0.9648], ["O", "1a", 0.4081, 0.2636, 0.6151], ["O", "1a", 0.4481, 0.0874, 0.3021], ["O", "1a", 0.4682, 0.6795, 0.8425], ["O", "1a", 0.5463, 0.7358, 0.3423], ["O", "1a", 0.5967, 0.9427, 0.7886], ["O", "1a", 0.6155, 0.4066, 0.2601], ["O", "1a", 0.6788, 0.8417, 0.468], ["O", "1a", 0.7369, 0.3446, 0.5434], ["O", "1a", 0.7686, 0.9157, 0.1131], ["O", "1a", 0.7901, 0.5967, 0.9405], ["O", "1a", 0.8416, 0.4689, 0.6782], ["O", "1a", 0.8644, 0.2401, 0.0321], ["O", "1a", 0.9142, 0.1137, 0.7687], ["O", "1a", 0.9422, 0.7898, 0.5958], ["O", "1a", 0.9648, 0.368, 0.1669]], "relaxed_in": "r²SCAN+U (U = 1.4 eV on Ti and 1 eV on V)", "starting_structure": "a calculated one from the Materials Project"}, "ground_state": {"method": "r²SCAN+U", "program": "our DFT code", "energy_above_hull_meV_per_atom": 10, "magnetic_order": "ferrimagnetic", "kind_of_order_is_decided_in_this_method": false}, "notes_on_the_results": {"notes": ["The remaining notes are on the crystal's structure and ground state.", "The crystal's structure is within 0.1 Å of space group R3.", "The crystal's relaxation began in space group R3 with 36 atoms in the primitive cell, and didn't keep that symmetry.", "The magnetic order is undecided, since the lowest states are too close to rank with confidence."]}, "run_times": {"this_property": ["Our DFT code, r²SCAN+U single point with Bader charges (36 atoms, 108 k-points, spin-polarised): 3.5 min on 16 vCPUs (AMD EPYC)."]}}